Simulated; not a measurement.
{"formula": "Cs5Rb2OCl", "space_group": "Cmc2_1", "property": "electric field gradients and quadrupole couplings", "method": {"name": "r²SCAN+rVV10", "program": "dft", "known_error": "In our tests on 74 crystals, 83 quadrupole couplings of various elements lay typically 10% from the measured ones, and within 25% four times in five, though small ones can be far off."}, "notes": ["The gradients are for atoms at rest. Vzz is the tensor's principal value of largest size. A coupling is the size of eQVzz/h, for the isotope's tabulated quadrupole moment Q (Stone, IAEA, INDC(NDS)-0833, 2021). A site's number counts its element's sites in the structure's order."], "caution": "Some of these results are doubtful; see the notes after them.", "values": {"sites": {"Cs1": {"Vzz_1e21_V_per_m2": -14.4, "asymmetry": 0.84, "isotope": "133Cs", "quadrupole_coupling_size_MHz": 1.2, "highest_NQR_line_MHz": 0.237}, "Cs2": {"Vzz_1e21_V_per_m2": 4.83, "asymmetry": 0.33, "isotope": "133Cs", "quadrupole_coupling_size_MHz": 0.401, "highest_NQR_line_MHz": 0.085}, "Cs3": {"Vzz_1e21_V_per_m2": -21.9, "asymmetry": 0.29, "isotope": "133Cs", "quadrupole_coupling_size_MHz": 1.82, "highest_NQR_line_MHz": 0.386}, "Cs4": {"Vzz_1e21_V_per_m2": -10.3, "asymmetry": 0.13, "isotope": "133Cs", "quadrupole_coupling_size_MHz": 0.853, "highest_NQR_line_MHz": 0.182}, "Cs5": {"Vzz_1e21_V_per_m2": -16.9, "asymmetry": 0.03, "isotope": "133Cs", "quadrupole_coupling_size_MHz": 1.4, "highest_NQR_line_MHz": 0.301}, "Rb1": {"Vzz_1e21_V_per_m2": 0.96, "asymmetry": 0.03, "isotope": "87Rb", "quadrupole_coupling_size_MHz": 3.11, "highest_NQR_line_MHz": 1.56}, "Rb2": {"Vzz_1e21_V_per_m2": 0.69, "asymmetry": 0.52, "isotope": "87Rb", "quadrupole_coupling_size_MHz": 2.24, "highest_NQR_line_MHz": 1.17}, "O": {"Vzz_1e21_V_per_m2": 2.1, "asymmetry": 0.74, "isotope": "17O", "quadrupole_coupling_size_MHz": 1.3, "highest_NQR_line_MHz": 0.359}, "Cl": {"Vzz_1e21_V_per_m2": -0.43, "asymmetry": 0.33, "Vzz_axis": "towards a neighbouring Cs", "isotope": "35Cl", "quadrupole_coupling_size_MHz": 0.856, "highest_NQR_line_MHz": 0.436}}}, "structure": {"cell": {"a": 4.907, "b": 19.165, "c": 26.716}, "sites": [["Cs", "4a", 0, -0.0003, 0], ["Cs", "4a", 0, 0.3031, 0.1057], ["Cs", "4a", 0, 0.3474, 0.4623], ["Cs", "4a", 0, 0.3692, 0.9338], ["Cs", "4a", 0, 0.4706, 0.3432], ["Rb", "4a", 0, 0.0476, 0.1828], ["Rb", "4a", 0, 0.251, 0.774], ["O", "4a", 0, 0.4881, 0.443], ["Cl", "4a", 0, 0.1794, 0.5184]], "relaxed_in": "r²SCAN+rVV10", "starting_structure": "a calculated one from the Alexandria database"}, "ground_state": {"method": "r²SCAN+rVV10", "program": "dft", "energy_above_hull_meV_per_atom": 67, "magnetic_order": "none"}, "notes_on_the_results": {"notes": ["By Löwdin's projections, Cl's p orbital along the axis of Vzz holds 1.84 electrons, and the two across it 1.83 each on average. These counts move charge from anions to cations, so they compare only between sites with like neighbours, and to about 0.03 electron. In our tests an imbalance of under 0.2 electron followed the gradient poorly.", "At Cs1, Cs2, Cs3, Cs4, Cs5, Rb1, Rb2 and O, a coarser mesh of k-points may change the gradient by up to a quarter, or by 0.04 × 10²¹ V/m² where it is small.", "Where the asymmetry is near 1, Vzz's sign and axis say little."]}, "run_times": {"this_property": ["r²SCAN+rVV10 single point with electric field gradients, 2 runs (18 atoms): 95 s (96 k-points) and 2.8 min (160 k-points) on 16 vCPUs (Intel Xeon).", "r²SCAN+rVV10 single point (18 atoms, 96 k-points): 3.3 min on 16 vCPUs (Intel Xeon).", "Together these used 2.0 vCPU-hours."]}}